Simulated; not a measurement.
{"step": "Si2H6* → 2 SiH3*", "covered_by": "Cl*, 14 in the cell, or 9.2 a nm²", "face": "TaSi₂(10-12)", "about": "Part of a network of reactions for the thermal atomic layer deposition of TaSi2 on itself. The slab was cut from the crystal at rev-vdW-DF2's lattice (a = 4.800, c = 6.586 Å), and is 7.6 Å thick, with its lowest 52% of atoms held and Si outermost. In rev-vdW-DF2 it had the lowest surface energy of 24 endings of 6 low-index faces that aren't polar, each in its smallest cell, at chemical potentials midway between those of the film's equilibria with its two neighbouring solids. In rev-vdW-DF2's tests of this slab with Cl, CO and an adatom, a finer k-mesh than the energies' moved an energy of adsorption by up to 0.009 eV (0.6%), a wider cell (where the site was the same) by 0.01 eV (0.7%), and more held layers by 0.06 eV (3.8%), where the percentages are of those energies' mean size.", "method": "Plane-wave PAW DFT in our DFT code. rev-vdW-DF2 made the structures and vibrations, from starts that learned potentials proposed, and r²SCAN+rVV10, optB88-vdW and RPBE are single points on those structures. optB88-vdW is close kin to rev-vdW-DF2, so their agreement shows little. RPBE has no dispersion, so it binds large fragments too weakly, to the slab and to each other. A star marks what is adsorbed. Energies are electronic, with no zero-point energy unless they say so. PET-MAD ran with D3 dispersion. The slab is Ta27Si60, with its lowest 45 atoms held, in a cell of 1.53 nm² by 25 Å, with a dipole correction. Its k-mesh is 2×2 shifted for structures and 3×3 shifted for energies, which are extrapolated from a Gaussian smearing of 0.2 eV. Each energy had a search for lower electronic states. rev-vdW-DF2's also tested for a magnet, and the other methods have spin only where it found one. In a bond or a structure the slab's atoms are marked (s) and the layer's (l), and z is from the slab's highest atom under the layer alone. Atoms count as bonded within 1.22 times the sum of their covalent radii plus 0.1 Å, and hollows of different stacking aren't told apart. Wavenumbers are with the slab held still, so by the reduced mass the stretch of a bond to one of its atoms is too low, by up to about half where that atom is much the lighter. The layer is held still too, so the stretch of a heavy atom's bond to one of its light atoms can be several times too low. The layer's copies are spectators, and whatever the equation names is added to them. Every structure has that same count, which stay whole on the slab but are arranged anew, and its energy is taken against the layer alone, as its own search arranged it, which needn't be the lowest way. What is added can squeeze the spectators into the rest of a small cell, which can cost more than on a wide face at this coverage. Only a metal atom that is added, bare or in a complex, may bond to spectators, and not if one of its ligands is their like. Any other bond to one counts as another species, and so as another step. Whether such a layer would form, or last at a process's temperature, isn't tested here. Each reactant and product is at its lowest found, in a cell of its own with the whole layer. But Si2H6* was sought by landing the free molecule, so a lower form may lie behind a barrier. A path may pass through such a form, and the values still count from the given one.", "the_layer_alone_in_rev-vdW-DF2": {"copies_by_their_bonds": {"Cl to 1 Si and 1 Ta": 8, "Cl to 1 Si": 6}, "it_rebuilds_the_face": "It moves atoms of the slab by up to about 1.4 Å."}, "search": "The learned potential PET-MAD began 36 scans and 80 guesses with the bonds half made, tried tops in 144 further arrangements of the spectators, and refined the lowest. DFT tried 1 of its lowest paths, and a lower one may exist. Moves between sites, of the spectators too, are taken to be faster than the step.", "known_errors": ["Against 15 barriers of small molecules on Ru, Rh, Ir and NiAl, derived from measurements (three are those of functionals that match molecular beams, one of them RPBE), the mean absolute error was 0.41 eV (46% of the mean size) in rev-vdW-DF2, 0.50 (55%) in r²SCAN+rVV10, 0.35 (39%) in optB88-vdW and 0.16 (18%) in RPBE. On average rev-vdW-DF2 put the 7 from the gas 0.56 eV (77%) too low, the 5 splittings on the surface 0.29 eV (31%) too low and the 3 recombinations 0.28 eV (22%) too high. In rev-vdW-DF2, 29 differences between them of over 0.2 eV (0.87 on average) were 58% off, and 86% had the right sign. So rev-vdW-DF2 missed our pass mark (0.2 eV and 25%, with differences under 50% off and 85% right in sign). RPBE met it. Trends between faces are barely tested. No measured case had a halogen, a precursor or a large ligand, or was on Mo or a silicide.", "That check is of clean faces. Among spectators only two values were checked, water's binding among O on Ru and CO's barrier to burning among O on Rh (with 0.44 of a layer, against the measured 0.5), and the mean absolute error was 0.18 eV (20% of the mean size) in rev-vdW-DF2, 0.33 (37%) in r²SCAN+rVV10, 0.18 (21%) in optB88-vdW and 0.27 (30%) in RPBE. These are too few for a pass.", "A lower arrangement may exist. A fragment that is no step's reactant has seldom had such a start.", "Of 161 random states and tops on covered faces, a search twice as long from another seed found one lower by over 0.1 eV for 29 (18%), by 1.12 eV at most, and only a higher one for 25. It found one for 1 of the 2 that had none.", "In 14 random cases with no spin in the narrower cells, VASP's r²SCAN+rVV10 gave the saddles' heights over their two ends within 0.008 eV of this program's on average (1.0% of their mean size), and 0.04 eV at worst."], "outcome": "On the lowest proposed path DFT couldn't converge this step's saddle, so the barrier is only an estimate, which may be too high or too low. The top is no stationary point: DFT relaxed it with its reacting coordinates held where PET-MAD's path was highest, and with springs on any other bond within the adsorbate that was about to part. ", "reaction_energy_eV": {"covered": {"rev-vdW-DF2": 1.25, "r²SCAN+rVV10": 1.39, "optB88-vdW": 1.65, "RPBE": 3.1, "range": "1.85 eV, 100% of their mean size (0.40 eV without RPBE)", "signs": "agree"}, "clean": {"rev-vdW-DF2": -0.48, "r²SCAN+rVV10": -0.48, "optB88-vdW": -0.61, "RPBE": -0.42}}, "entrance": {"about": "A rough estimate of what it costs to get through the layer. PET-MAD pressed the molecule through the layer onto the slab and lifted it off in several ways, and DFT relaxed only the highest point of the lowest one or two, with the height of its centre held and springs that keep its bonds from stretching far, which can raise it. A point whose layer then moved by over 0.8 Å is passed over, so the easiest way in may be lower. It lay 2.1 Å from the slab. That is no saddle, it includes any rearranging of the layer, and the factor has no entropy.", "above_the_free_molecule_eV": {"rev-vdW-DF2": 1.28, "r²SCAN+rVV10": 1.38, "optB88-vdW": 1.26, "RPBE": 2.55, "range": "1.29 eV, 80% of their mean size (0.12 eV without RPBE)", "signs": "agree"}, "°C": [200, 300, 400], "log10_Boltzmann_factor": {"rev-vdW-DF2": [-13.6, -11.2, -9.6], "r²SCAN+rVV10": [-14.6, -12.1, -10.3], "optB88-vdW": [-13.4, -11.0, -9.4], "RPBE": [-27.2, -22.5, -19.1], "range": [13.8, 11.5, 9.7], "range_without_RPBE": [1.2, 1.1, 0.9]}}, "in_rev-vdW-DF2": {"apart": {"Si2H6*": "it lies clear of the slab", "SiH3*": "Si to 1 Si and 1 Ta; H to 1 Ta"}, "at_the_top": {"bonds_to_the_slab_Å": {"Si1–Si(s)": [2.46], "Si5–Si(s)": [2.44, 2.46], "Si5–Ta(s)": [2.64, 2.65], "H7–Ta(s)": [1.83], "H8–Ta(s)": [1.89]}, "own_bonds_Å": {"Si1–H2": 1.49, "Si1–H3": 1.5, "Si1–H4": 1.5, "Si1–Si5": 2.82, "Si5–H6": 1.49, "Si5–H7": 1.76, "Si5–H8": 1.68}, "bader_charge_e": -0.37, "bader_charges_e": {"Si1": 1.93, "H2": -0.63, "H3": -0.64, "H4": -0.63, "Si5": 1.21, "H6": -0.58, "H7": -0.49, "H8": -0.53}, "work_function_eV": {"the_layer_alone": 5.46, "with_it": 5.11}, "wavenumbers_cm-1": "111 132 219 257 278 289 335 471 506 519 557 648 690 835 903 933 1011 1357 1438 1678 2121 2134 2143 2152", "to_the_nearest_spectators_Å": ["H8–Cl(l) 2.28", "H7–Cl(l) 2.45", "Si1–Cl(l) 3.08"]}}, "notes": ["On the clean face's lowest proposed path DFT found no saddle, as it only falls towards the products, so there is no top to compare.", "Si2H6* is bound differently on the clean face (Si to 1 Si and 2 Ta; H to 1 Ta; Si to 1 Si and 1 Ta; H to 1 Si), so the two faces' values are of unlike states.", "In RPBE the reactant lies above the free molecule at this structure, so barriers and rates from that state mean little there."], "doubts": ["Some of these results are doubtful; see the notes after them."], "notes_on_the_results": {"doubts": ["Si2H6*, with the layer, moves an atom of the slab by about 2.01 Å, so it doesn't simply lie on the face as that was cut.", "On PET-MAD 18 of 112 starts of Si2H6* broke up, so it may split where it reaches the slab, as most of those starts put it in a ready hole in the layer. Its state is only the lowest that stayed whole.", "On PET-MAD 13 of 40 starts of Si2H6* on the clean face broke up, so it may split as it lands. Its state is only the lowest that stayed whole.", "SiH3*, with the layer, moves an atom of the slab by about 1.43 Å, so it doesn't simply lie on the face as that was cut.", "The top, with the layer, moves an atom of the slab by about 1.84 Å, so it doesn't simply lie on the face as that was cut.", "The layer itself may not last. In rev-vdW-DF2 a structure of it in which one of the slab's atoms left its site lay 0.32 eV lower, and was set aside."]}, "run_times": ["a search for a fragment's layers with the learned potential PET-MAD (108 atoms): 3,490 s on 16 vCPUs (AMD EPYC).", "anneals by molecular dynamics, and relaxations with a learned potential, and not DFT (101 atoms): 125 s on one shared H100.", "relaxations with a learned potential, and not DFT (101 atoms): 1 s on one shared H100.", "rev-vdW-DF2 relaxation of a slab in our DFT code, 5 runs (101 atoms): 120 to 243 s each on 16 vCPUs (AMD EPYC, Intel Xeon).", "rev-vdW-DF2 single point on a slab in our DFT code, with a search for lower electronic states, 3 runs (101 to 109 atoms): 53 to 566 s each on 16 vCPUs (AMD EPYC, Intel Xeon).", "a search for a fragment's poses with the learned potential PET-MAD (95 atoms): 487 s on 16 vCPUs (AMD EPYC).", "a search for a step's saddles with the learned potential PET-MAD, 2 runs (95 to 109 atoms): 981 to 3,401 s each on 16 vCPUs (AMD EPYC, Intel Xeon).", "a search for a fragment's poses among spectators with the learned potential PET-MAD (109 atoms): 1,953 s on 16 vCPUs (AMD EPYC).", "rev-vdW-DF2 search for a saddle and its ends in our DFT code, with the learned potential PET-MAD choosing the steps (109 atoms): 4,159 s on 16 vCPUs (Intel Xeon).", "r²SCAN+rVV10 single point on a slab in our DFT code, with a search for lower electronic states, 2 runs (101 to 109 atoms): 291 to 388 s each on 16 vCPUs (AMD EPYC, Intel Xeon).", "optB88-vdW single point on a slab in our DFT code, with a search for lower electronic states, 2 runs (101 to 109 atoms): 100 to 239 s each on 16 vCPUs (AMD EPYC, Intel Xeon).", "RPBE single point on a slab in our DFT code, with a search for lower electronic states, 2 runs (101 to 109 atoms): 56 to 84 s each on 16 vCPUs (AMD EPYC, Intel Xeon).", "rev-vdW-DF2 force constants of an adsorbate by finite differences in our DFT code, 2 runs (109 atoms): 644 to 1,204 s each on 16 vCPUs (Intel Xeon)."]}